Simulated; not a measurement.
{"formula": "Ta2O5", "space_group": "C2/c", "property": "a dopant's or impurity's charge states, levels and formation energy", "of": {"defect": "Ca on Ta's site"}, "series": ["Guests on Ta's site in Ta2O5 (C2/c)", "Ca on Ta's site in different crystals"], "results": {"r²SCAN": {"method": {"name": "r²SCAN supercell at one k-point, searched from several starting structures in PBEsol, corrected for its size, and set against HSE06's band edges, with the energies of the states that are stable or nearly so from a larger supercell of 168 atoms", "program": "VASP 6.6.1 for the supercells and the alignment of the band edges, and our DFT code for the host's permittivities, gap in HSE06 and competing phases, with our own scripts for the search, the relaxations and the size correction", "known_error": "As it's run here, against 16 measured levels of s and p elements on a site (12 in Si or Ge), this method was 0.09 eV off on average, or 7% of the gap (34% at worst), where guessing mid-gap is 31% off. That passed our mark. It gave no value for 2 more. The tests of the method as it's run here weren't blind: the calculation, and our rules for which values count, were refined after results on those cases had been seen, though nothing was fitted to them. Localised holes have come out as much as 0.8 eV too deep, which for Zn in Ga₂O₃ was 108% of the measured depth. Formation energies were checked only for 8 interstitial 3d metals in Si, and were 0.43 eV (16%) from measured ones on average, and mostly too low.", "formation_energies": "They are VASP's, all lowered by 0.04 eV, which is our DFT code's difference from it on single points at a charge of −3, each with its own elements. That is because VASP's PAW files here are lighter."}, "values": {"host_band_gap_in_HSE06_eV": 4.74, "stable_charges": [0, -1, -2, -3], "further_charges_may_be_stable": true, "transition_levels": [{"charges": "0/-1", "above_valence_band_eV": null, "below_conduction_band_eV": null}, {"charges": "-1/-2", "above_valence_band_eV": null, "below_conduction_band_eV": null}, {"charges": "-2/-3", "rests_on": "the carrier's orbital in the distorted cell without it, which avoids self-interaction", "above_valence_band_eV": 1.43, "below_conduction_band_eV": 3.31, "kind": "hole localised at the defect"}], "formation_energy_with_fermi_level_at_valence_band_top_eV": {"0": null, "-1": 8.01, "-2": 9.08, "-3": 10.51}, "formation_energy_with_fermi_level_in_mid_gap_eV": 3.4, "growth_for_these_energies": {"favours_the_defect": "most", "chemical_potentials_from_elements_at_0_K_eV": {"Ca": -7.07, "Ta": -8.07}, "in_equilibrium_with": ["O₂ gas at 1000 K and 1 bar", "solid CaTa₄O₁₁ from the Materials Project"]}, "unpaired_electrons": {"-1": 0, "-2": 1, "-3": 0}, "capture_of_a_carrier": {"charge_before": -2, "captures": "electron", "zero_phonon_line_eV": 3.31, "relaxation_energy_eV": 1.35, "mean_phonon_energy_meV": 59, "huang_rhys_factor": 23.0, "classical_barrier_to_nonradiative_capture_eV": 0.71, "emission_peak_if_radiative_eV": 1.96, "emission_width_at_300_K_eV": 0.73}}, "bader_charges": {"method": "Bader's partition of r²SCAN's density in our DFT code, on VASP's structures and spins, in units of e. They are usually much smaller than formal charges.", "by_the_cell's_charge": {"−1": {"guest": 1.6, "atom_that_it_replaces": 3.05, "nearest_neighbours": [{"element": "O", "count": 6, "mean_charge": -1.03, "in_the_perfect_crystal": -1.23}]}, "−3": {"guest": 1.59, "atom_that_it_replaces": 3.05, "nearest_neighbours": [{"element": "O", "count": 6, "mean_charge": -1.2, "in_the_perfect_crystal": -1.23}]}}}, "second_code": {"method": "Our DFT code repeated the stable states in r²SCAN as single points on VASP's structures and spins, with its own PAW files and its own energies of the elements. It then searched each for a lower electronic state, with the spin free and the atoms held. The structures, the band edges, any change in a larger supercell and any hydrogen-like estimate are taken from the first calculation, so those aren't checked. For a localised carrier only the closed shell at its structure was repeated, since its energy is taken from that.", "levels_above_valence_band": {"(−2/−3)": {"VASP_eV": 1.43, "dft_eV": 1.41, "difference_as_percent_of_the_gap": -0.4}}, "formation_energy_from_the_elements_in_mid_gap": {"VASP_eV": 4.44, "dft_eV": 4.4, "difference_as_percent": -1.0}, "search_by_charge": {"−1": "It found no state more than 0.05 eV lower.", "−3": "It found no state more than 0.05 eV lower."}}}, "HSE06": {"method": {"name": "HSE06 supercell at one k-point, with the atoms relaxed from where r²SCAN left them after a search in PBEsol, and corrected for its size, with r²SCAN's changes of energy in a larger supercell of 168 atoms", "program": "Our DFT code, after the semilocal runs in VASP 6.6.1, with our own scripts for the search, the relaxations and the size correction", "known_error": "As it's run here, against 18 measured levels of s and p elements on a site (13 in Si or Ge), this method was 0.08 eV off on average, or 9% of the gap (36% at worst), and mostly too high, where guessing mid-gap is 32% off. That passed our mark. The tests of the method as it's run here weren't blind: the calculation, and our rules for which values count, were refined after results on those cases had been seen, though nothing was fitted to them. It usually binds a localised hole less deeply than the study in r²SCAN does."}, "values": {"host_band_gap_eV": 4.75, "stable_charges": [0, -1, -2, -3], "further_charges_may_be_stable": true, "transition_levels": [{"charges": "0/-1", "above_valence_band_eV": null, "below_conduction_band_eV": null}, {"charges": "-1/-2", "above_valence_band_eV": 1.3, "below_conduction_band_eV": 3.45}, {"charges": "-2/-3", "above_valence_band_eV": 1.52, "below_conduction_band_eV": 3.23}]}}, "DD-RSH-CAM": {"method": {"name": "DD-RSH-CAM supercell at one k-point, with the atoms relaxed from where r²SCAN left them after a search in PBEsol, and from its own state with a further hole, and corrected for its size, with r²SCAN's changes of energy in a larger supercell of 168 atoms", "program": "Our DFT code, after the semilocal runs in VASP 6.6.1, with our own scripts for the search, the relaxations and the size correction", "known_error": "As it's run here, against 16 measured levels of s and p elements on a site (13 in Si or Ge), this method was 0.10 eV off on average, or 10% of the gap (42% at worst), and mostly too high, where guessing mid-gap is 31% off. That passed our mark. It gave no value for 2 more. The tests of the method as it's run here weren't blind: the calculation, and our rules for which values count, were refined after results on those cases had been seen, though nothing was fitted to them. Localised holes have come out over 1 eV too deep, which for Li in MgO is over 150% of the measured depth."}, "values": {"host_band_gap_eV": 5.64, "stable_charges": [0, -1, -2, -3], "further_charges_may_be_stable": true, "transition_levels": [{"charges": "0/-1", "above_valence_band_eV": null, "below_conduction_band_eV": null}, {"charges": "-1/-2", "above_valence_band_eV": 1.74, "below_conduction_band_eV": 3.9}, {"charges": "-2/-3", "above_valence_band_eV": 2.42, "below_conduction_band_eV": 3.22}], "capture_of_a_carrier": {"charge_before": -2, "captures": "electron", "zero_phonon_line_eV": 3.22, "relaxation_energy_eV": 1.77, "mean_phonon_energy_meV": 56, "huang_rhys_factor": 31.5, "classical_barrier_to_nonradiative_capture_eV": 0.3, "emission_peak_if_radiative_eV": 1.45, "emission_width_at_300_K_eV": 0.83}}}}, "formation_energy_from_the_elements_in_mid_gap": {"about": "The guest comes from its element at 0 K, and any atom that it replaces returns to its own, so no compound limits their chemical potentials. The Fermi level is in the middle of HSE06's gap, and each method has its own lowest charge there. The elements have r²SCAN's structures and magnetic orders in each method, but for weak moments and moves worth under 0.05 eV, and any change that r²SCAN found in a larger supercell is added in each, unless the notes on HSE06 say otherwise. Unless it's noted otherwise, the r²SCAN and rev-vdW-DF2 values are VASP's, shifted by our DFT code's difference from it on single points in r²SCAN. The HSE06 value comes from the same code and supercells as its levels, with no dispersion forces. The rev-vdW-DF2 value comes from single points in VASP on r²SCAN's structures and spins, at each charge within 0.5 eV of the lowest in r²SCAN. HSE06's and rev-vdW-DF2's formation energies haven't been checked against measurements. HSE06's value rests on elemental Ta, and a hybrid is poorly suited to a metal with partly filled d bands.", "r²SCAN": {"program": "VASP, shifted towards our DFT code", "charge": -3, "energy_eV": 4.4}, "HSE06": {"program": "our DFT code", "charge": -3, "energy_eV": 4.68, "by_charge_with_fermi_level_at_valence_band_top_eV": {"−1": 8.98, "−2": 10.28, "−3": 11.8}}, "rev-vdW-DF2": {"program": "VASP, shifted towards our DFT code", "charge": -3, "energy_eV": 4.0}, "agreement": {"on_the_sign": "they agree", "spread_eV": 0.68, "spread_as_percent_of_the_mean_size": 16}}, "explaining_quantities": {"about": "These are for the first supercell, and the charges that came out stable, except those whose energy is only an estimate. Each functional relaxes from the last one's structure, and stops once it's predicted to gain under 8 meV more (16 in r²SCAN, after its first step), so distances may be a few hundredths of an Å off its own minimum, or still the last one's. One k-point can split bonds that should be equal, by as much as 6% for a soft centre in a narrow gap, and so a splitting of that size doesn't show a real distortion. A guest's move off its site may be false too. Orbitals are Kohn–Sham ones at the supercell's one k-point, which misses the band edges, and count from that functional's own valence-band top with no correction for the cell's charge, so they aren't transition levels. The nearest atoms needn't all be bonded.", "host_band_edges_on_r²SCAN's_structure_with_the_mean_potentials_aligned": {"r²SCAN": {"valence_band_top_eV": 0.0, "conduction_band_bottom_eV": 3.63}, "HSE06": {"valence_band_top_eV": -0.72, "conduction_band_bottom_eV": 4.02}}, "host_static_permittivity_in_r²SCAN_principal_values": [20.1, 29.1, 47.3], "r²SCAN": {"moments_and_shares": "within VASP's atomic spheres", "nearest_atoms_of_the_replaced_atom_Å": {"O": [1.84, 1.91, 1.99, 1.99, 2.13, 2.16]}, "by_charge": {"-1": {"nearest_atoms_Å": {"O": [2.13, 2.17, 2.17, 2.27, 2.35, 2.38]}, "guest_off_its_site_Å": 0.32, "largest_move_of_a_host_atom_Å": 0.78, "the_cell's_moment_μB": 0, "highest_filled_orbital": {"eV": 0.04, "percent_on_the_guest": 1}, "lowest_empty_orbital": {"eV": 3.49, "percent_on_the_guest": 0}}, "-2": {"nearest_atoms_Å": {"O": [2.17, 2.2, 2.2, 2.23, 2.3, 2.36]}, "guest_off_its_site_Å": 0.11, "largest_move_of_a_host_atom_Å": 0.37, "percent_of_the_trapped_carrier_on_the_guest": 1}, "-3": {"nearest_atoms_Å": {"O": [2.15, 2.18, 2.2, 2.23, 2.33, 2.36]}, "guest_off_its_site_Å": 0.08, "largest_move_of_a_host_atom_Å": 0.37, "the_cell's_moment_μB": 0, "highest_filled_orbital": {"eV": -0.01, "percent_on_the_guest": 1}, "lowest_empty_orbital": {"eV": 3.73, "percent_on_the_guest": 0}}}}, "HSE06": {"moments_and_shares": "Hirshfeld's and Voronoi's, in our DFT code", "nearest_atoms_of_the_replaced_atom_Å": {"O": [1.83, 1.91, 1.98, 1.99, 2.12, 2.15]}, "by_charge": {"-1": {"nearest_atoms_Å": {"O": [2.12, 2.17, 2.17, 2.26, 2.34, 2.38]}, "guest_off_its_site_Å": 0.32, "largest_move_of_a_host_atom_Å": 0.77, "the_cell's_moment_μB": 0, "highest_filled_orbital": {"eV": 0.02, "percent_on_the_guest": 1}, "lowest_empty_orbital": {"eV": 4.83, "percent_on_the_guest": 0}}, "-2": {"nearest_atoms_Å": {"O": [2.16, 2.19, 2.21, 2.23, 2.28, 2.36]}, "guest_off_its_site_Å": 0.13, "largest_move_of_a_host_atom_Å": 0.37, "the_cell's_moment_μB": 1, "moment_on_the_guest_μB": 0.01, "highest_filled_orbital": {"eV": -0.11, "percent_on_the_guest": 0}, "lowest_empty_orbital": {"eV": 2.82, "percent_on_the_guest": 1}}, "-3": {"nearest_atoms_Å": {"O": [2.14, 2.17, 2.19, 2.23, 2.32, 2.37]}, "guest_off_its_site_Å": 0.09, "largest_move_of_a_host_atom_Å": 0.37, "the_cell's_moment_μB": 0, "highest_filled_orbital": {"eV": -0.01, "percent_on_the_guest": 0}, "lowest_empty_orbital": {"eV": 4.88, "percent_on_the_guest": 0}}}}, "DD-RSH-CAM": {"moments_and_shares": "Hirshfeld's and Voronoi's, in our DFT code", "nearest_atoms_of_the_replaced_atom_Å": {"O": [1.82, 1.9, 1.98, 1.99, 2.12, 2.14]}, "by_charge": {"-1": {"nearest_atoms_Å": {"O": [2.12, 2.16, 2.17, 2.26, 2.34, 2.38]}, "guest_off_its_site_Å": 0.32, "largest_move_of_a_host_atom_Å": 0.77, "the_cell's_moment_μB": 0, "highest_filled_orbital": {"eV": -0.01, "percent_on_the_guest": 1}, "lowest_empty_orbital": {"eV": 5.74, "percent_on_the_guest": 0}}, "-2": {"nearest_atoms_Å": {"O": [2.16, 2.19, 2.2, 2.24, 2.27, 2.38]}, "guest_off_its_site_Å": 0.15, "largest_move_of_a_host_atom_Å": 0.38, "the_cell's_moment_μB": 1, "moment_on_the_guest_μB": 0.01, "highest_filled_orbital": {"eV": -0.12, "percent_on_the_guest": 0}, "lowest_empty_orbital": {"eV": 4.44, "percent_on_the_guest": 2}}, "-3": {"nearest_atoms_Å": {"O": [2.14, 2.17, 2.19, 2.24, 2.32, 2.38]}, "guest_off_its_site_Å": 0.09, "largest_move_of_a_host_atom_Å": 0.38, "the_cell's_moment_μB": 0, "highest_filled_orbital": {"eV": -0.03, "percent_on_the_guest": 0}, "lowest_empty_orbital": {"eV": 5.78, "percent_on_the_guest": 0}}}}}, "structure": {"host": {"relaxed_in": "r²SCAN", "relaxed_by": "our DFT code", "cell": {"a": 12.823, "b": 4.867, "c": 5.535, "beta": 103.8}, "sites": [["Ta", "8f", 0.1403, 0.2463, 0.2657], ["O", "4e", 0, 0.1033, 0.25], ["O", "8f", 0.1103, 0.4453, 0.9752], ["O", "8f", 0.2049, 0.0705, 0.6276]], "starting_structure": "a calculated one from the Open Quantum Materials Database"}, "defect_in_r²SCAN": {"supercell_vectors_Å": [[6.411, -7.301, 0.028], [-7.755, -2.434, 5.341], [-5.068, -7.301, -5.397]], "the_16_nearest_atoms_from_the_guest_by_charge_Å": {"-1": [["O", -1.97, -0.8, -0.16], ["O", 1.34, -1.47, -0.87], ["O", 0.08, 1.25, -1.78], ["O", 0.26, 1.95, 1.13], ["O", 0.52, -0.62, 2.2], ["O", 1.65, 1.48, 0.87], ["O", -0.9, -1.43, -2.74], ["O", -0.45, -3.06, 1.13], ["O", 2.96, -1.08, 1.32], ["Ta", -3.42, 0.23, -0.2], ["O", -2.69, 1.75, -1.25], ["Ta", 2.28, 0.23, 2.65], ["Ta", 0.87, -2.15, -2.67], ["Ta", -0.49, -2.17, 2.75], ["Ta", 3.04, -2.13, -0.21], ["O", -2.26, -1.42, 2.65]], "-2": [["O", -1.97, -0.89, -0.14], ["O", -0.73, 1.78, 1.06], ["O", -0.02, 1.04, -1.94], ["O", 1.21, -1.64, -0.91], ["O", 0.42, -0.79, 2.12], ["O", 2.01, 1.03, 0.65], ["Ta", 2.21, 0.11, 2.49], ["O", -1.03, -1.6, -2.81], ["O", -0.58, -3.24, 1.05], ["O", -2.8, 1.55, -1.33], ["O", 2.89, -1.39, 1.36], ["Ta", -3.49, 0.03, -0.22], ["Ta", -0.6, -2.33, 2.66], ["Ta", 0.74, -2.31, -2.72], ["O", 1.07, 3.39, -0.79], ["O", 2.48, 1.63, -2.14]], "-3": [["O", -0.02, 1.0, -1.9], ["O", -1.97, -0.91, -0.11], ["O", -0.73, 1.75, 1.12], ["O", 1.21, -1.66, -0.86], ["O", 0.43, -0.81, 2.14], ["O", 2.02, 1.01, 0.68], ["Ta", 2.19, 0.1, 2.52], ["O", -1.03, -1.63, -2.78], ["O", -2.8, 1.55, -1.3], ["Ta", -3.48, 0.02, -0.2], ["O", -0.59, -3.27, 1.1], ["O", 2.9, -1.41, 1.4], ["O", 1.07, 3.37, -0.75], ["Ta", 0.74, -2.34, -2.65], ["Ta", -0.6, -2.34, 2.69], ["Ta", 0.65, 2.45, -2.67]]}}}, "notes": {"on all the methods": ["Charges from −1 to −3 were calculated, in a supercell of 70 atoms whose images lie 9.7 Å apart. There, at one mean-value k-point, away from Γ, VASP relaxed 44 defect structures with PBEsol, and then, with r²SCAN, the best at each charge that the defect held. A relaxation stops, often at its first step in the second functional, once it is predicted to gain under 4 meV more in the first or 8 meV in the second (16 after its first step), and that gain is counted. One that runs out of steps may have up to 50 meV left. The size correction (after Kumagai and Oba) uses a static permittivity of 20 to 47 by axis. Of the structures in PBEsol, 16 began from random distortions, at charges of −1 and −3, and eleven of these came to no usable end. Where PBEsol left other forms near the best there, the lowest few were relaxed in r²SCAN too. That stage found no clearly lower state that is counted.", "This Ca has no valence electron left to give once the defect's charge is −3, so at −1 the further holes are on the host's atoms.", "Only the nearest neighbours are listed, so longer bonds may be left out.", "Every value leaves out spin–orbit coupling, which in r²SCAN narrows the host's gap by 0.03 eV (1%).", "The host was relaxed with its symmetry kept. On a coarser k-mesh that both codes took, VASP's gap with the supercell's PAW files differs from our DFT code's in HSE06 by −0.093 eV (−2.0%), and in DD-RSH-CAM by −0.162 eV (−2.9%). The conduction-band bottom is set by our DFT code's gap, so depths below it from VASP's cells would change by as much against VASP's own.", "DD-RSH-CAM's share of exact exchange comes from the electronic permittivity in r²SCAN, and wasn't made self-consistent. Fitted to the screening in the random-phase approximation on r²SCAN's bands, its inverse range is 1.43 Å⁻¹.", "The search can still miss a lower structure. In 91 settled defects of a random sample, twelve further random starting structures at each charge that they held lowered the least energy at some Fermi level by over 0.1 eV in 11, in r²SCAN's first supercell. The median of those falls was 0.4 eV (17% of the gap), and the largest 1.9 eV. Counting unstable charges too, 27 of 424 states fell by over 0.1 eV. This record's values include no such further random structures.", "To scale any error here, 0.1 eV is 2.1% of this crystal's gap in HSE06. The tests and other runs of ours that the methods' notes cite mostly used earlier builds of the programs."], "on r²SCAN": ["Aligned by the mean electrostatic potential, HSE06's valence-band top lies 0.72 eV below r²SCAN's, and its conduction-band bottom 0.39 eV above r²SCAN's, whose gap is 3.63 eV with the supercell's settings. Unless it is said below, a deep level stays put while those edges move, so its depth changes by that edge's shift.", "With r²SCAN, VASP also relaxed the states that are stable or nearly so in a larger supercell, of 168 atoms whose images lie 12.8 Å apart, and corrected them likewise. That changed their energies by +0.02 eV at −1, +0.02 eV at −2 with the hole trapped and +0.16 eV at −3. The results include those changes, while the structures are the first cell's. Any other charge takes the change of the nearest one that was repeated without a trapped carrier. Counting from the valence-band top, the first cell alone gave (0/−1) not settled; (−1/−2) unsettled at 1.08 eV; (−2/−3) at 1.29 eV. A still larger cell might move (−2/−3) and the formation energy by up to as much again, either way.", "The level (0/−1) isn't settled: at a charge of 0, its hole might trap itself in so polar a crystal, and no distortion that would trap it was calculated. The level (−1/−2) isn't settled, since if the localised hole comes out too deep, it comes out too near the valence band. The crossing (−1/−3) doesn't depend on that, and lies 1.25 eV above the valence-band top. At the level (−2/−3) the hole is localised on a single O (one with 1 Ca and 1 Ta neighbours). Its energy is taken from the orbital that it empties, in the distorted cell with that orbital filled, since r²SCAN would spread it out, and moves with the valence-band top from r²SCAN to HSE06. It isn't known whether the defect can turn positive.", "At a charge of −3, it has 6 O at 2.15 to 2.36 Å, where Ta had 6 O at 1.84 to 2.15 Å. At a charge of −1, it has 6 O at 2.13 to 2.38 Å, where Ta had 6 O at 1.84 to 2.15 Å, and lies 0.3 Å off the site, and one O atom has moved 0.8 Å off its site, and two O have formed a bond of 1.49 Å. At a charge of −2 the defect has the localised hole. 73% of its orbital is on one O, with 14% in all on two more O nearby. The first O's bond to Ta, of 1.77 Å, lengthens by 0.19 Å, and its bond to Ca, of 2.15 Å, lengthens by 0.05 Å.", "At a charge of −2 the defect can capture an electron from the conduction-band bottom, which frees 3.31 eV. The atoms then move, by 3.4 amu^½ Å in mass-weighted distance, and give 1.35 eV to phonons, so the emission peaks at 1.96 eV. That relaxation includes its change of −0.19 eV from the first supercell to the larger one in r²SCAN, since that cell changed the two charges' energies unequally. Of the first supercell's 1.54 eV, 0.43 eV is the correction for the cell's size, mostly for the ions' polarisation beyond it. The motion and its forces are only those within the cell. By the forces that set off that motion, the phonons' mean energy is 59 meV, and so the Huang–Rhys factor is 23. That makes the band 0.66 eV wide at half its height in the cold, and 0.73 eV at 300 K. The two states' parabolas cross 0.71 eV up, which is the classical barrier to capture without light. Any error in HSE06's gap passes into these energies. Stiff modes rule the phonons' mean energy, so the Huang–Rhys factor is a lower bound. In our tests of an earlier version of this method in GaN, emission peaks were 0.15 to 0.9 eV too low, or 4 to 26% of its gap.", "These further numbers aren't settled. With a calculated band mass of 3.7 free-electron masses, a hydrogen-like model would bind the hole at a charge of 0 by roughly 0.055 eV.", "By this method a hole also traps itself in the perfect crystal, by 0.50 eV, so no more than the rest of its depth binds it to the defect.", "These numbers aren't settled, and are only for information. With the Fermi level at the valence-band top, the formation energy came out at 7.95 eV or less at a charge of 0. A bound isn't a run's energy, but that of the next charge with a weakly bound carrier added. Counted from the valence-band top, the runs put the level (−1/−2) at 1.07 eV.", "O₂ is taken as no richer than at 1000 K and 1 bar, and all else is at 0 K. With the Fermi level less than 1.24 eV below the conduction-band bottom its energy is below zero, so it would form until it had pushed the Fermi level back.", "The charge −2 is stable by only 0.18 eV, which is within this method's error, so it may not be stable at all. In such a compound of Ta, HSE06's gap may be too wide as well as too narrow, and the levels' depths err with it. The edges' error also passes into the formation energies of charged states, and of those with a shallow or localised carrier.", "The chemical potentials rest on energies at 0 K in r²SCAN, by our DFT code, of the elements, the host and any competing phases, each relaxed within its symmetry and searched for lower magnetic states in small cells. Those phases were picked from lists of known and predicted crystals by earlier calculations and learned potentials' estimates, so one may have been missed. Unmeasured cells that seem to be only the host with a little of the guest weren't counted.", "Between the charges −1 and −3 this Ca's Bader charge changes by only 0.01 e, so the carriers that make that difference probably lie mostly on the host's atoms."], "on HSE06": ["Our DFT code then relaxed the perfect cell and three of the defect's structures in HSE06, on the same lattice. The perfect cell's atoms moved by up to 0.04 Å, which gained 0.10 eV, and the defect's structures were given the same moves beforehand. The valence-band top and the gap of 4.75 eV are HSE06's by our DFT code for the crystal's own cell, whose atoms were relaxed likewise, but on a k-mesh and with its symmetry kept. That widened the gap by 0.01 eV.", "At each structure's end our DFT code searched for a lower electronic state, with the net spin free. The atoms were held in that search, so it can miss a state that is lower only once they have moved. For the states that count it found none more than 0.03 eV lower.", "With r²SCAN, VASP also relaxed the states that are stable or nearly so in a larger supercell, of 168 atoms whose images lie 12.8 Å apart, and corrected them likewise. That changed their energies by +0.02 eV at −1, +0.02 eV at −2 and +0.16 eV at −3. HSE06 wasn't run in that cell, and its energies at those charges are given the same changes. A still larger cell might move a level by up to as much again, either way. Any other charge takes the change of the nearest one that was repeated without a trapped carrier. Where its own hole is spread and not trapped, that state takes the change of the one without it.", "It isn't known whether the defect can turn positive.", "Counting from the valence-band top, the study from r²SCAN's energies, in HSE06's gap of 4.74 eV on r²SCAN's structure, has (0/−1) not settled; (−1/−2) unsettled at 1.07 eV; (−2/−3) at 1.43 eV. That study's energy at a charge of −2 isn't plain r²SCAN's, whose self-interaction tends to spread a carrier. The trapped hole's energy is taken from its orbital, as calculated in the same structure without that carrier.", "At a charge of −3, it has 6 O at 2.14 to 2.37 Å, where Ta had 6 O at 1.83 to 2.15 Å. At a charge of −2, with one unpaired electron and 82% of the atoms' spin on one O, it has 6 O at 2.16 to 2.36 Å, where Ta had 6 O at 1.83 to 2.15 Å. At a charge of −1, it has 6 O at 2.12 to 2.38 Å, where Ta had 6 O at 1.83 to 2.15 Å, and lies 0.3 Å off the site, and one O atom has moved 0.8 Å off its site, and two O have formed a bond of 1.45 Å.", "The defect's own relaxation in HSE06 gained 0.04 eV at −1, 0.03 eV at −2 and 0.01 eV at −3. With self-interaction taken out, the study in r²SCAN traps a hole 1.43 eV from the valence-band top, at a charge of −2. Methods can differ by half an eV or more on such a carrier, even on one structure.", "That relaxation includes its change of −0.19 eV from the first supercell to the larger one in r²SCAN, since that cell changed the two charges' energies unequally. Of the first supercell's 1.80 eV, 0.34 eV is the correction for the cell's size, mostly for the ions' polarisation beyond it. The motion and its forces are only those within the cell. By the forces that set off that motion, the phonons' mean energy is 56 meV, and so the Huang–Rhys factor is 29. That makes the band 0.71 eV wide at half its height in the cold, and 0.79 eV at 300 K. The two states' parabolas cross 0.41 eV up, which is the classical barrier to capture without light. Any error in HSE06's gap passes into these energies. Stiff modes rule the phonons' mean energy, so the Huang–Rhys factor is a lower bound. This hybrid's light, as it's calculated here, wasn't checked against measurement.", "The charge −2 is stable by only 0.11 eV, which is within this method's error, so it may not be stable at all. In such a compound of Ta, HSE06's gap may be too wide as well as too narrow, and the levels' depths err with it.", "The search can miss holes that are trapped on separate anions, and the hybrid was given a further start for them only where its notes say so, on one choice of atoms. So a state with several holes may lie lower than any here, by some tenths of an eV or more, which would move or add levels on the valence band's side."], "on DD-RSH-CAM": ["Our DFT code then relaxed the perfect cell and four of the defect's structures in DD-RSH-CAM, on the same lattice. The perfect cell's atoms moved by up to 0.07 Å, which gained 0.39 eV, and the defect's structures were given the same moves beforehand. The valence-band top and the gap of 5.64 eV are DD-RSH-CAM's by our DFT code for the crystal's own cell, whose atoms were relaxed likewise, but on a k-mesh and with its symmetry kept. That widened the gap by 0.02 eV. DD-RSH-CAM's share of exact exchange falls from 100% at short range to 19% at long range, which is the inverse of the crystal's electronic permittivity, and is half way between at 0.3 Å. Where a band edge is made of d levels whose shell isn't full, DD-RSH-CAM's gap can be far too wide: by 1 to 3 eV in the monoxides from MnO to NiO (Liu et al., 2020, J. Phys.: Condens. Matter 32, 015502). In our tests it is 0.7 eV too wide in TiO₂, whose shell is empty, and in LiCoO₂, whose cobalt has no moment, it is 6.5 eV where HSE06 gives 4.2.", "At each structure's end our DFT code searched for a lower electronic state, with the net spin free. The atoms were held in that search, so it can miss a state that is lower only once they have moved. For the states that count it found none more than 0.03 eV lower.", "At a charge of −1 the defect was also relaxed from this hybrid's state at a charge of −2, with a further hole put on another O nearby, which gave no clearly lower state with that hole trapped.", "With r²SCAN, VASP also relaxed the states that are stable or nearly so in a larger supercell, of 168 atoms whose images lie 12.8 Å apart, and corrected them likewise. That changed their energies by +0.02 eV at −1, +0.02 eV at −2 and +0.16 eV at −3. DD-RSH-CAM wasn't run in that cell, and its energies at those charges are given the same changes. A still larger cell might move a level by up to as much again, either way. Any other charge takes the change of the nearest one that was repeated without a trapped carrier. Where its own hole is spread and not trapped, that state takes the change of the one without it.", "As the Fermi level rises through the gap, the defect's charge goes from 0 to −1, then −2, then −3. (0/−1) isn't settled: at a charge of 0, its hole might trap itself in so polar a crystal, and no distortion that would trap it was calculated. (−1/−2) lies 1.74 eV above the valence-band top and 3.90 eV below the conduction-band bottom. (−2/−3) lies 2.42 eV above the valence-band top and 3.22 eV below the conduction-band bottom. It isn't known whether the defect can turn positive.", "Counting from the valence-band top, the study from r²SCAN's energies, in HSE06's gap of 4.7 eV, has (0/−1) not settled; (−1/−2) unsettled at 1.07 eV; (−2/−3) at 1.43 eV. That puts (−2/−3) 3.31 eV below HSE06's conduction-band bottom. That study's energy at a charge of −2 isn't plain r²SCAN's, whose self-interaction tends to spread a carrier. The trapped hole's energy is taken from its orbital, as calculated in the same structure without that carrier.", "At a charge of −3, it has 6 O at 2.14 to 2.38 Å, where Ta had 6 O at 1.82 to 2.14 Å. At a charge of −2, with one unpaired electron and 84% of the atoms' spin on one O, it has 6 O at 2.16 to 2.38 Å, where Ta had 6 O at 1.82 to 2.14 Å. At a charge of −1, it has 6 O at 2.12 to 2.38 Å, where Ta had 6 O at 1.82 to 2.14 Å, and lies 0.3 Å off the site, and one O atom has moved 0.8 Å off its site, and two O have formed a bond of 1.44 Å.", "The defect's own relaxation in DD-RSH-CAM gained 0.06 eV at −1, 0.05 eV at −2 and 0.03 eV at −3. With self-interaction taken out, the study in r²SCAN traps a hole 1.43 eV from the valence-band top, at a charge of −2. Methods can differ by half an eV or more on such a carrier, even on one structure.", "At a charge of −2 the defect can capture an electron from the conduction-band bottom, which frees 3.22 eV. The atoms then move, by 3.7 amu^½ Å in mass-weighted distance, and give 1.77 eV to phonons, so the emission peaks at 1.45 eV. That relaxation includes its change of −0.19 eV from the first supercell to the larger one in r²SCAN, since that cell changed the two charges' energies unequally. Of the first supercell's 1.96 eV, 0.36 eV is the correction for the cell's size, mostly for the ions' polarisation beyond it. The motion and its forces are only those within the cell. By the forces that set off that motion, the phonons' mean energy is 56 meV, and so the Huang–Rhys factor is 31. That makes the band 0.74 eV wide at half its height in the cold, and 0.83 eV at 300 K. The two states' parabolas cross 0.30 eV up, which is the classical barrier to capture without light. Any error in DD-RSH-CAM's gap passes into these energies. Stiff modes rule the phonons' mean energy, so the Huang–Rhys factor is a lower bound. This hybrid's light, as it's calculated here, wasn't checked against measurement.", "The search can miss holes that are trapped on separate anions, and the hybrid was given a further start for them only where its notes say so, on one choice of atoms. So a state with several holes may lie lower than any here, by some tenths of an eV or more, which would move or add levels on the valence band's side."]}, "run_times": ["HSE06 single point, with a search for lower states, in our DFT code, 2 runs (70 atoms): 162 to 444 s each on 8 vCPUs (AMD EPYC).", "HSE06 relaxation, with a search for lower states, in our DFT code (70 atoms): 16 s on one H200.", "HSE06 band edges of the host in our DFT code (14 atoms): 24 s on 16 vCPUs (AMD EPYC).", "HSE06 relaxation of the host's own cell in our DFT code (14 atoms): 191 s on 8 vCPUs (Intel Xeon).", "HSE06 band edges of the host in our DFT code (14 atoms): 157 s on 8 vCPUs (Intel Xeon).", "HSE06 relaxation, with a search for lower states, in our DFT code, 3 runs (70 atoms): 469 to 1,213 s each on 8 vCPUs (AMD EPYC, Intel Xeon).", "DD-RSH-CAM single point, with a search for lower states, in our DFT code, 2 runs (70 atoms): 239 to 620 s each on 8 vCPUs (AMD EPYC).", "DD-RSH-CAM relaxation, with a search for lower states, in our DFT code, 5 runs (70 atoms): 625 to 8,861 s each on 8 vCPUs (AMD EPYC, Intel Xeon).", "DD-RSH-CAM band edges of the host in our DFT code (14 atoms): 86 s on 16 vCPUs (AMD EPYC).", "DD-RSH-CAM relaxation of the host's own cell in our DFT code (14 atoms): 487 s on 8 vCPUs (Intel Xeon).", "DD-RSH-CAM band edges of the host in our DFT code (14 atoms): 159 s on 8 vCPUs (AMD EPYC).", "HSE06 single point of a reference in our DFT code, 2 runs (1 atoms): 13 to 27 s each on 8 vCPUs (AMD EPYC).", "r²SCAN single point, with a search for lower states, in our DFT code, 4 runs (70 atoms): 41 to 72 s each on 8 vCPUs (AMD EPYC).", "r²SCAN single point of a reference in our DFT code, 2 runs (1 atoms): 3 to 4 s each on 8 vCPUs (AMD EPYC)."]}